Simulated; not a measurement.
{"formula": "CaHfTi2O7", "space_group": "P-1", "property": "point defect", "of": {"defect": "F on O's site", "site": ["O", "2i", 0.0381, 0.882, 0.4178]}, "method": {"name": "r²SCAN supercell at one k-point, searched from several starting structures in PBEsol, corrected for its size, and set against HSE06's band edges", "program": "VASP 6.6.1, with our DFT code for the band edges and the permittivity, and pydefect 0.10.1 for the correction"}, "notes": ["Only the nearest neighbours are listed, so longer bonds may be left out. In such a compound of Ti, HSE06's gap may be too wide as well as too narrow, and the levels' depths err with it. The edges' error also passes into the formation energies of charged states, and of those with a shallow or localised carrier.", "The remaining notes are on the crystal's structure and ground state.", "In a wide-gap oxide of Ti, V, Nb, Ta, Mo or W, the gap in r²SCAN is typically 0 to 15% below the measured edge of absorption, by our tests."], "caution": "Some of these results are doubtful; see the notes after them.", "structure": {"cell": {"a": 7.188, "b": 7.216, "c": 11.335, "alpha": 81.03, "beta": 80.87, "gamma": 60.64}, "sites": [["Ca", "2i", 0.0002, 0.2451, 0.0095], ["Ca", "2i", 0.2527, 0.4995, 0.4998], ["Hf", "2i", 0.2544, 0.9989, 0.4756], ["Hf", "2i", 0.4993, 0.7551, 0.9739], ["Ti", "2i", 0.0838, 0.4774, 0.2531], ["Ti", "2i", 0.1272, 0.8768, 0.2454], ["Ti", "2i", 0.3589, 0.6341, 0.7475], ["Ti", "2i", 0.374, 0.1287, 0.7515], ["O", "2i", 0.0381, 0.882, 0.4178], ["O", "2i", 0.0666, 0.2226, 0.7858], ["O", "2i", 0.0775, 0.838, 0.7825], ["O", "2i", 0.1111, 0.3256, 0.4015], ["O", "2i", 0.1655, 0.3927, 0.1032], ["O", "2i", 0.2111, 0.8764, 0.0706], ["O", "2i", 0.2444, 0.4458, 0.7219], ["O", "2i", 0.2991, 0.5553, 0.2784], ["O", "2i", 0.3397, 0.9248, 0.2933], ["O", "2i", 0.3774, 0.1166, 0.5823], ["O", "2i", 0.3798, 0.705, 0.5734], ["O", "2i", 0.3808, 0.1247, 0.9207], ["O", "2i", 0.3841, 0.5344, 0.9163], ["O", "2i", 0.4438, 0.8353, 0.792]], "relaxed_in": "r²SCAN", "starting_structure": "a guess, made by putting other elements into another crystal's structure, and relaxing or resizing it with learned potentials"}, "values": {"host_band_gap_eV": 4.63, "stable_charges": [1], "further_charges_may_be_stable": true, "transition_levels": [], "formation_energy_with_fermi_level_at_valence_band_top_eV": {"+1": -3.68}, "formation_energy_with_fermi_level_in_mid_gap_eV": -1.36, "growth_for_these_energies": {"favours_the_defect": "most", "chemical_potentials_from_elements_at_0_K_eV": {"F": -4.88, "O": -4.26}, "in_equilibrium_with": ["solid HfO₂ from the Materials Project", "solid CaF₂ from the Materials Project", "solid Ti₂O₃ from the Materials Project"]}}, "ground_state": {"method": "r²SCAN", "program": "our DFT code", "energy_above_hull_meV_per_atom": 0, "magnetic_order": "none"}, "notes_on_the_results": {"notes": ["Charges from +1 to −1 were calculated, in a supercell of 132 atoms whose images lie 12.4 Å apart. There, at one mean-value k-point, away from Γ, VASP relaxed twelve defect structures with PBEsol, and then, with r²SCAN, the best at each charge that the defect held. A relaxation stops, often at its first step in the second functional, once it is predicted to gain under 4 meV more in the first or 8 meV in the second, and that gain is counted. One that runs out of steps may have up to 50 meV left. The size correction (after Kumagai and Oba) uses a static permittivity of 37 to 56 by axis. Of three sites it is on the one that is lowest at a charge of +1, by 0.84 and 0.91 eV in PBEsol. Its other charges were started only there, and on another site its levels may differ. Of the 14 sites that O has, only three were calculated.", "Aligned by the mean electrostatic potential, HSE06's valence-band top lies 0.68 eV below r²SCAN's, and its conduction-band bottom 0.56 eV above r²SCAN's, whose gap is 3.39 eV with the supercell's settings. These values leave out spin–orbit coupling, which hardly changes the ground state's gap. Unless it is said below, a deep level stays put while those edges move, so its depth changes by that edge's shift.", "It isn't known whether the defect can turn negative.", "At a charge of +1, it has 2 Hf at 2.16 to 2.61 Å, 1 Ti at 2.16 Å, 3 O at 2.53 to 2.61 Å and 1 Ca at 2.54 Å, where O had 1 Ti at 1.96 Å, 2 Hf at 2.09 to 2.31 Å, 1 Ca at 2.52 Å and 3 O at 2.52 to 2.74 Å. At a charge of 0 the defect has the localised electron. 69% of its orbital is on one Ti, with 13% on another Ti nearby. The first Ti's 5 bonds to O, of 1.85 to 2.00 Å, lengthen by between 0.04 and 0.07 Å, and its bond to F, of 2.16 Å, shortens by 0.01 Å.", "The following capture's numbers are only for information, and aren't settled, since the energy of one of its two charges isn't. At a charge of 0 the defect can capture a hole from the valence-band top, which frees 4.06 eV. The atoms then move, by 1.4 amu^½ Å in mass-weighted distance, and give 0.71 eV to phonons, so the emission peaks at 3.35 eV. Of that relaxation, 0.28 eV is the correction for the cell's size, mostly for the ions' polarisation beyond it. The motion and its forces are only those within the cell. By the forces that set off that motion, the phonons' mean energy is 84 meV, and so the Huang–Rhys factor is 8.5. That makes the band 0.57 eV wide at half its height in the cold, and 0.60 eV at 300 K. The two states' parabolas cross 4.0 eV up, which is the classical barrier to capture without light. Any error in HSE06's gap passes into these energies.", "At a charge of −1 the extra electrons spread widely from each of the search's usual starting structures that settled in PBEsol, whose conduction band lies too low. So four distorted starting structures were relaxed again at a k-point where that band lies 0.08 eV higher. None gave a settled structure with those electrons localised in the gap. A DX centre isn't ruled out.", "An electron traps itself beside it by 0.57 eV, and in the perfect crystal by 0.59 eV, so the defect hardly binds it, and the energy and levels at a charge of 0 aren't counted.", "These numbers aren't settled, and are only for information. With the Fermi level at the valence-band top, the formation energy came out at 0.39 eV at a charge of 0. A localised carrier's energy is from an orbital of the distorted cell without it, and moves with its band edge from r²SCAN to HSE06. Counted from the valence-band top, the runs put the level (+1/0) at 4.06 eV.", "F₂ and O₂ are taken as no richer than at 1000 K and 1 bar, and all else is at 0 K. With the Fermi level less than 3.68 eV above the valence-band top its energy is below zero, so it would form until it had pushed the Fermi level back."], "on_the_method": {"known_error": "Twenty donors' levels were 0.15 eV from measured ones on average, but the seven deeper than 0.1 eV were 0.4 off and the worst 1.4; formation energies were 0.5 eV off for Schottky and Frenkel pairs, nearly all in halides, and a like calculation of neutral oxygen vacancies was 0.8 eV off."}}, "run_times": {"this_property": ["Our DFT code, r²SCAN single point (44 atoms, 24 k-points): 7 s on 16 vCPUs (AMD EPYC).", "Our DFT code, HSE06 single point with band energies (44 atoms, 12 k-points, bands at 5 k-points): 4.2 min on 16 vCPUs (AMD EPYC).", "Our DFT code, r²SCAN single point with band energies (44 atoms, 48 k-points, bands at 4 k-points): 13 s on 16 vCPUs (AMD EPYC).", "Our DFT code, r²SCAN DFPT Γ-point phonons, permittivity and Born charges with their ground state (44 atoms, 24 k-points, further k-points of its own for the field's response): 12 min on 16 vCPUs (Intel Xeon).", "pydefect, finite-size charge corrections, 14 runs: 2 to 3 s each on 4 vCPUs, summing to 31 s.", "Its runs, timed or not, include those on the perfect crystal, and any on an element, but not those behind its hull of competing phases."]}}